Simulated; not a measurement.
{"formula": "Sc5Ir4Ga", "space_group": "P4/mmm", "property": "plasma frequency and Fermi velocity", "method": {"name": "r²SCAN", "program": "The DFT code and BoltzTraP2 26.3.1", "known_error": "In our tests on 28 metals, its plasma frequencies missed the measured ones by 13% in the median and were mostly too high, most of all in the magnets Fe and FeSn, at 1.7 and 2.6 times the measured."}, "notes": ["BoltzTraP2 interpolated the bands from 5166 irreducible k-points. The sums over the Fermi surface are at 300 K, without spin–orbit coupling. The plasma frequency is Drude's, unscreened. All electrons are taken to have one mean free path λ, which isn't calculated. Correlations that make electrons heavier are left out."], "structure": {"cell": {"a": 3.221, "c": 16.361}, "sites": [["Sc", "1a", 0, 0, 0], ["Sc", "2g", 0, 0, 0.1966], ["Sc", "2g", 0, 0, 0.3927], ["Ir", "2h", 0.5, 0.5, 0.0986], ["Ir", "2h", 0.5, 0.5, 0.2972], ["Ga", "1d", 0.5, 0.5, 0.5]], "relaxed_in": "r²SCAN", "starting_structure": "a calculated one from the Alexandria database"}, "values": {"plasma_frequency_eV": 3.38, "rms_fermi_velocity_1e5_m_per_s": 5.18, "resistivity_times_mean_free_path_1e-16_ohm_m2": 24.4, "lowest_plasma_frequency_eV": 3.18, "highest_plasma_frequency_eV": 3.77, "resistivity_times_mean_free_path_along_best_axis_1e-16_ohm_m2": 23.1, "resistivity_times_mean_free_path_along_worst_axis_1e-16_ohm_m2": 25.1}, "ground_state": {"method": "r²SCAN", "program": "dft", "energy_above_hull_meV_per_atom": 3, "magnetic_order": "none"}, "notes_on_the_results": {"notes": ["The plasma frequency is 3.18 eV in the ab plane and 3.77 along c, with a root mean square of 3.38. On their own k-mesh, these sums have 0.28 states per eV and atom at the Fermi level.", "The resistivity times λ is 25.1 × 10⁻¹⁶ Ω m² in the ab plane and 23.1 along c, with a harmonic mean of 24.4."]}, "run_times": {"this_property": ["r²SCAN single point with band energies (10 atoms, 288 k-points, bands at 56 k-points): 9 s on 4 vCPUs (AMD EPYC).", "r²SCAN single point with band energies, 15 runs (10 atoms, 288 k-points): from 9 s (bands at 132 k-points) to 29 s (bands at 1,033 k-points) on 16 vCPUs (AMD EPYC), summing to 4.8 min.", "BoltzTraP2, band interpolation and Boltzmann transport, 5 runs (10 atoms, 12 bands): from 24 s (56 irreducible k-points) to 59 s (1,965 irreducible k-points) on 4 vCPUs (AMD EPYC), summing to 2.7 min.", "BoltzTraP2, band interpolation and Boltzmann transport (10 atoms, 12 bands, 5,166 irreducible k-points): 4.0 min on 32 vCPUs (AMD EPYC).", "Together these used 3.6 vCPU-hours."]}}